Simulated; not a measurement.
{"material": "amorphous SiO₂/largely crystalline HfO₂ with an oxide layer of 75% Al and 25% Po", "family": "dipole layers between amorphous silica and largely crystalline hafnia", "design": {"dopant": "Po", "codopant": "Al", "share": 75}, "added_cations_1e14_per_cm2": {"Al": 5.44, "Po": 1.81}, "method": "Learned potentials made this structure. NEP89 quenched the two films, and PET-MAD relaxed them, and then, with every mass set to 25 u, melted the middle of the stack at 5000 K, held it at 3200 K for 4.5 ps, cooled it to 1400 K in 9 ps and then to 100 K, and relaxed it. r²SCAN at 500 eV (PAW, Γ point, dipole correction) then relaxed it for up to 12 steps, towards 0.12 eV/Å. Atoms tagged 0 stayed where the potentials put them, and those tagged 2 moved as one body. The undoped stacks' and crystalline oxides' values were calculated beforehand in the DFT code, with the same PAW files. A threshold shift is the vacuum step of a blank, which is the same stack with a layer of HfO₂, less this stack's.", "check_against_measurements": "This method missed its check: for six elements, differences between mean shifts were 0.32 V off, where 0.25 was allowed and predicting no change gives 0.44. That supports a large change's direction, and not its size. The other quantities are unchecked. Measured with Al alone, in other stacks: +40 mV for each 10¹⁴/cm² (Suarez-Segovia et al., IEEE Electron Device Letters), and +0.12 V for 0.56 nm of its oxide (Zheng et al., IEEE Transactions on Electron Devices, 2022). No measured shift was compared for Po.", "limits": "There is no silicon channel, gate metal or fixed charge, and the layer was put at the interface by hand. The potentials have no explicit long-range electrostatics. PET-MAD's energies favour large dipoles more than r²SCAN's do, so it probably exaggerates differences between layers. The slab's free faces can set its gap. The melt's height is fixed by an assumed volume for each oxide, which the added thickness mostly repeats.", "note": "This is one small glass. Its step scatters from glass to glass by 0.6 to 1.2 V, depending on the layer, so only the mean of many is a prediction. A state's shares are as the DFT code divides it among the atoms, and another division would give other shares.", "zero_of_the_shifts": "The blank only adds HfO₂ to HfO₂, which should shift nothing, yet its vacuum step lies 0.26 ± 0.05 V from that of the stack with no layer, for an unknown cause. So the zero of these shifts is unsure by about that much, and those from the blank were mostly more negative than the measured ones.", "threshold_shift_of_all_cells_V": {"mean": -0.368, "standard_error": 0.079, "cells": 126, "mean_from_the_stack_with_no_layer": -0.106}, "r2SCAN": {"vacuum_step_hafnia_less_silica_eV": -2.12, "slab_gap_eV": 3.044, "highest_filled_state_shares": {"O": 0.94, "Si": 0.01, "Hf": 0.0, "Po": 0.0, "Al": 0.04}, "lowest_empty_state_shares": {"O": 0.43, "Si": 0.0, "Hf": 0.04, "Po": 0.5, "Al": 0.03}, "threshold_shift_V": 0.329, "largest_force_left_eV_per_angstrom": 0.097, "dopants": {"Al": {"effective_coordination_number": 3.98, "oxygen_bond_angstrom": 1.777, "share_of_its_oxygens_on_Si": 0.24, "share_of_its_oxygens_on_Hf": 0.62}, "Po": {"effective_coordination_number": 3.0, "oxygen_bond_angstrom": 2.026, "share_of_its_oxygens_on_Si": 0.17, "share_of_its_oxygens_on_Hf": 0.5}}, "Si_O_Si_bridges": 44, "oxygens_on_one_Si": 8, "O_O_bonds": 0}, "structure_from_the_learned_potentials": {"cell_angstrom": [10.5, 10.5, 29.0], "elements": "O O Si O Si O Si O O O O Si O Si O O Si O O O O O O Si O O O O Si O O O Si Si Si O O Si O O Si O Si O O Si Si O O Si O Si Si O Si Si O O O O O O O O O O O Si O O Si Si Hf O O Hf O Hf Hf O O O O O O Hf O Hf O O O O O Hf Hf O Hf Hf O O Hf Hf O O Hf Hf Hf O O Hf O Hf O O O O O O Hf Hf O O O Hf O Hf O O O O O O O O O O O O Hf O O O Hf Hf O Po O Al O O O O Al Al O Al O O O Al O Al Po O O", "tags": "111000110001001010101111110011110111101001001100010100001011100110110101222222112212222211212222122111211211212111222212121211211121111121121121111111111111111111111", "positions_angstrom": [[7.078, 2.646, 10.429], [3.516, 5.788, 9.941], [0.272, 5.151, 12.069], [10.055, 2.446, 9.124], [4.059, 4.326, 6.174], [10.076, 6.903, 7.966], [2.527, 6.708, 10.822], [7.718, 1.015, 12.41], [9.13, 8.247, 6.087], [6.52, 6.773, 7.929], [8.006, 0.011, 6.019], [4.34, 8.947, 10.751], [5.602, 4.932, 6.108], [1.937, 6.441, 5.866], [1.397, 7.419, 9.881], [5.473, 0.71, 6.756], [6.638, 5.234, 12.32], [7.048, 4.171, 8.161], [7.432, 6.658, 12.497], [9.766, 10.467, 7.872], [9.166, 0.391, 10.404], [5.498, 8.174, 9.953], [3.346, 9.748, 9.722], [2.927, 0.815, 9.606], [4.817, 3.556, 9.537], [9.924, 7.254, 15.102], [3.003, 5.303, 5.328], [2.064, 6.485, 7.491], [8.972, 0.03, 12.006], [7.452, 3.832, 12.691], [2.049, 3.638, 9.526], [2.894, 3.997, 18.052], [3.913, 1.186, 6.6], [8.532, 7.384, 11.5], [6.388, 3.893, 9.65], [4.963, 9.996, 11.827], [1.768, 5.767, 11.857], [9.46, 9.825, 6.382], [6.457, 5.158, 10.686], [7.665, 1.368, 8.214], [1.809, 9.397, 6.123], [8.034, 7.637, 9.958], [6.841, 5.403, 7.105], [6.835, 9.361, 8.132], [8.76, 8.89, 12.095], [0.81, 2.761, 10.093], [6.793, 7.977, 8.988], [0.389, 10.054, 5.598], [3.007, 0.001, 5.891], [4.399, 0.999, 12.146], [3.948, 2.685, 5.882], [3.456, 4.357, 9.22], [1.074, 7.456, 8.326], [0.328, 6.162, 5.561], [9.141, 1.09, 8.888], [9.542, 6.713, 6.439], [0.742, 4.924, 16.21], [3.537, 4.511, 7.654], [3.845, 1.534, 10.729], [5.48, 2.113, 12.565], [9.739, 6.283, 11.443], [3.166, 1.264, 8.046], [1.465, 8.93, 7.686], [0.216, 3.672, 11.319], [3.422, 7.854, 11.515], [2.218, 7.992, 5.361], [9.954, 0.38, 13.249], [6.994, 2.396, 12.044], [8.254, 5.712, 6.326], [1.45, 1.241, 10.163], [6.946, 0.243, 7.262], [10.231, 3.631, 16.16], [9.84, 8.788, 23.235], [2.836, 2.29, 21.666], [8.085, 4.694, 23.661], [8.089, 0.88, 22.146], [9.835, 2.293, 21.663], [4.587, 0.88, 22.15], [4.602, 5.081, 18.266], [8.003, 1.167, 20.014], [2.837, 7.538, 21.65], [1.088, 9.932, 23.667], [8.234, 8.91, 19.368], [8.091, 9.937, 23.667], [9.839, 5.011, 21.847], [6.339, 8.789, 23.239], [6.337, 10.265, 21.857], [1.09, 6.126, 22.129], [8.28, 3.692, 19.586], [1.076, 3.67, 19.871], [4.585, 9.936, 23.672], [8.106, 8.897, 16.369], [9.843, 7.539, 21.647], [2.839, 3.544, 23.248], [6.338, 3.547, 23.243], [8.086, 2.251, 23.619], [2.82, 2.531, 19.544], [9.837, 3.545, 23.245], [9.84, 10.265, 21.851], [6.528, 4.168, 17.964], [4.397, 10.478, 18.115], [7.205, 2.75, 16.321], [4.59, 2.249, 23.623], [4.677, 3.649, 19.727], [6.345, 7.979, 19.553], [1.088, 0.879, 22.145], [9.884, 2.337, 19.562], [1.188, 6.389, 19.897], [1.088, 7.49, 23.605], [9.852, 7.614, 19.488], [1.089, 4.688, 23.663], [1.091, 5.009, 18.332], [2.573, 1.228, 17.994], [1.105, 8.936, 19.842], [6.338, 5.012, 21.842], [8.091, 7.496, 23.601], [6.334, 2.291, 21.662], [2.84, 5.009, 21.849], [2.844, 7.848, 19.501], [8.089, 6.129, 22.127], [2.276, 6.888, 15.018], [4.59, 4.693, 23.663], [7.91, 6.425, 20.039], [2.838, 8.787, 23.237], [1.111, 1.114, 20.018], [7.937, 10.435, 17.887], [1.084, 2.246, 23.62], [4.712, 6.388, 19.843], [9.771, 0.74, 18.268], [8.294, 1.07, 15.927], [6.34, 7.542, 21.649], [0.25, 10.18, 15.917], [2.983, 6.545, 17.837], [10.438, 8.478, 17.759], [6.562, 1.514, 17.89], [8.671, 4.055, 16.051], [4.592, 7.495, 23.601], [6.159, 9.451, 18.065], [6.469, 2.616, 19.603], [2.838, 10.263, 21.854], [9.637, 5.886, 18.321], [4.573, 1.148, 19.834], [4.589, 6.128, 22.128], [1.058, 10.257, 18.285], [4.484, 0.784, 16.207], [6.754, 7.344, 15.87], [4.52, 8.93, 19.796], [7.987, 5.237, 18.667], [3.297, 0.852, 13.329], [0.173, 2.41, 15.223], [2.831, 9.199, 17.883], [5.343, 5.299, 13.282], [3.539, 6.951, 16.12], [9.854, 0.868, 14.94], [10.432, 3.264, 17.763], [0.724, 6.138, 14.852], [6.72, 6.698, 17.851], [0.131, 5.022, 13.641], [4.699, 5.521, 16.095], [9.943, 8.618, 16.075], [3.265, 3.458, 14.74], [4.752, 4.391, 14.658], [2.872, 1.557, 15.208], [5.929, 3.205, 15.073], [4.907, 8.152, 16.012]]}, "structure_after_r2SCAN": {"cell_angstrom": [10.5, 10.5, 29.0], "elements": "O O Si O Si O Si O O O O Si O Si O O Si O O O O O O Si O O O O Si O O O Si Si Si O O Si O O Si O Si O O Si Si O O Si O Si Si O Si Si O O O O O O O O O O O Si O O Si Si Hf O O Hf O Hf Hf O O O O O O Hf O Hf O O O O O Hf Hf O Hf Hf O O Hf Hf O O Hf Hf Hf O O Hf O Hf O O O O O O Hf Hf O O O Hf O Hf O O O O O O O O O O O O Hf O O O Hf Hf O Po O Al O O O O Al Al O Al O O O Al O Al Po O O", "tags": "111000110001001010101111110011110111101001001100010100001011100110110101222222112212222211212222122111211211212111222212121211211121111121121121111111111111111111111", "positions_angstrom": [[7.11, 2.63, 10.396], [3.514, 5.801, 9.939], [0.282, 5.125, 12.014], [10.055, 2.446, 9.124], [4.059, 4.326, 6.174], [10.076, 6.903, 7.966], [2.533, 6.725, 10.819], [7.827, 1.031, 12.413], [9.13, 8.247, 6.087], [6.52, 6.773, 7.929], [8.006, 0.011, 6.019], [4.359, 8.93, 10.73], [5.602, 4.932, 6.108], [1.937, 6.441, 5.866], [1.398, 7.43, 9.885], [5.473, 0.71, 6.756], [6.72, 5.221, 12.244], [7.048, 4.171, 8.161], [7.487, 6.653, 12.492], [9.766, 10.467, 7.872], [9.173, 0.356, 10.363], [5.492, 8.127, 9.938], [3.354, 9.732, 9.72], [2.944, 0.798, 9.59], [4.833, 3.584, 9.567], [10.141, 7.286, 14.815], [3.003, 5.303, 5.328], [2.064, 6.485, 7.491], [9.039, 0.012, 11.951], [7.551, 3.829, 12.627], [2.064, 3.64, 9.517], [3.14, 3.91, 17.78], [3.913, 1.186, 6.6], [8.57, 7.38, 11.47], [6.411, 3.883, 9.632], [5.06, 9.981, 11.757], [1.768, 5.787, 11.86], [9.46, 9.825, 6.382], [6.56, 5.168, 10.625], [7.665, 1.368, 8.214], [1.809, 9.397, 6.123], [8.044, 7.651, 9.95], [6.841, 5.403, 7.105], [6.835, 9.361, 8.132], [8.806, 8.88, 12.074], [0.833, 2.75, 10.065], [6.793, 7.977, 8.988], [0.389, 10.054, 5.598], [3.007, 0.001, 5.891], [4.481, 0.978, 12.062], [3.948, 2.685, 5.882], [3.469, 4.367, 9.219], [1.074, 7.456, 8.326], [0.328, 6.162, 5.561], [9.141, 1.09, 8.888], [9.542, 6.713, 6.439], [0.98, 4.942, 15.985], [3.537, 4.511, 7.654], [3.907, 1.524, 10.665], [5.554, 2.091, 12.507], [9.752, 6.258, 11.397], [3.166, 1.264, 8.046], [1.465, 8.93, 7.686], [0.231, 3.654, 11.286], [3.434, 7.862, 11.524], [2.218, 7.992, 5.361], [10.122, 0.36, 13.09], [7.069, 2.385, 12.006], [8.254, 5.712, 6.326], [1.476, 1.237, 10.163], [6.946, 0.243, 7.262], [10.456, 3.663, 15.879], [10.103, 8.703, 22.938], [3.1, 2.206, 21.37], [8.349, 4.61, 23.365], [8.352, 0.796, 21.85], [10.098, 2.208, 21.367], [4.851, 0.796, 21.853], [4.828, 5.013, 17.995], [8.243, 1.093, 19.708], [3.1, 7.454, 21.353], [1.352, 9.848, 23.37], [8.49, 8.842, 19.102], [8.355, 9.852, 23.371], [10.102, 4.926, 21.551], [6.602, 8.705, 22.942], [6.6, 10.18, 21.561], [1.353, 6.041, 21.833], [8.55, 3.626, 19.279], [1.332, 3.593, 19.598], [4.848, 9.851, 23.376], [8.334, 8.91, 16.079], [10.107, 7.454, 21.351], [3.102, 3.459, 22.951], [6.601, 3.462, 22.946], [8.349, 2.166, 23.322], [3.08, 2.452, 19.264], [10.1, 3.46, 22.949], [10.103, 10.18, 21.555], [6.771, 4.141, 17.724], [4.655, 10.391, 17.835], [7.43, 2.75, 16.098], [4.853, 2.164, 23.327], [4.922, 3.57, 19.45], [6.612, 7.905, 19.268], [1.352, 0.795, 21.849], [10.159, 2.289, 19.266], [1.452, 6.319, 19.627], [1.351, 7.405, 23.309], [10.105, 7.555, 19.202], [1.352, 4.604, 23.367], [1.362, 4.95, 18.07], [2.822, 1.16, 17.714], [1.345, 8.862, 19.561], [6.602, 4.927, 21.545], [8.354, 7.412, 23.304], [6.597, 2.207, 21.366], [3.103, 4.924, 21.553], [3.089, 7.784, 19.225], [8.352, 6.045, 21.831], [2.491, 6.886, 14.789], [4.853, 4.608, 23.367], [8.157, 6.343, 19.746], [3.101, 8.702, 22.941], [1.376, 1.038, 19.73], [8.175, 10.427, 17.663], [1.347, 2.161, 23.324], [4.974, 6.311, 19.556], [10.035, 0.685, 18.007], [8.551, 1.089, 15.728], [6.603, 7.457, 21.352], [0.512, 10.185, 15.69], [3.209, 6.481, 17.578], [10.669, 8.429, 17.47], [6.784, 1.485, 17.624], [8.885, 4.085, 15.848], [4.855, 7.411, 23.304], [6.429, 9.403, 17.813], [6.723, 2.575, 19.333], [3.101, 10.179, 21.557], [9.907, 5.834, 18.06], [4.822, 1.067, 19.555], [4.852, 6.043, 21.832], [1.306, 10.187, 18.006], [4.714, 0.698, 15.945], [7.028, 7.352, 15.608], [4.773, 8.844, 19.501], [8.259, 5.181, 18.363], [3.354, 0.814, 13.208], [0.395, 2.424, 14.966], [3.074, 9.126, 17.595], [5.394, 5.251, 13.143], [3.782, 6.919, 15.864], [10.081, 0.884, 14.753], [10.687, 3.228, 17.472], [0.933, 6.153, 14.633], [7.023, 6.66, 17.54], [0.162, 4.961, 13.587], [4.89, 5.465, 15.892], [10.171, 8.634, 15.801], [3.398, 3.377, 14.618], [4.867, 4.308, 14.502], [3.05, 1.483, 15.088], [6.073, 3.153, 14.929], [5.184, 8.093, 15.761]]}, "run_times": ["melt and quench of 2 cells with the learned potential PET-MAD, 64 runs (165 atoms): 3,810 to 7,407 s each on 4 vCPUs (AMD EPYC).", "r²SCAN relaxation, 127 runs (165 atoms): 298 to 1,766 s each on 16 vCPUs (AMD EPYC, Intel Xeon).", "HSE06 single point, 4 runs (165 atoms): 636 to 881 s each on 16 vCPUs (AMD EPYC, Intel Xeon)."]}